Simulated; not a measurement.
{"formula": "K2Th(BO3)2", "space_group": "R-3m", "property": "effective masses", "method": {"name": "r²SCAN without spin–orbit coupling or phonons, as the bare bands' conductivity masses, averaged over each edge's carriers at 300 K", "program": "The DFT code and BoltzTraP2 26.3.1", "known_error": "We have no test on the bands of thorium, whose masses depend strongly on the functional."}, "notes": ["A carrier's mass is the harmonic mean over directions.", "The distance to the next band is the least at one k-point, among the states within 0.1 eV of the edge.", "In reality an actinide's 5f bands are much changed by spin–orbit coupling and by correlation, which are left out, so the figures for any edge that is made of them are only a rough guide.", "The remaining notes are on the crystal's structure and ground state.", "The gap in r²SCAN is typically 20 to 30% too narrow, by our tests."], "values": {"electron_mass_mₑ": 0.55, "electron_masses_by_direction_mₑ": {"in the ab plane": 0.58, "along c": 0.5}, "electron_density_of_states_mass_mₑ": 0.55, "effective_density_of_conduction_states_at_300_K_per_cm3": 1e+19, "conduction_bottom_at": "Γ", "distance_to_the_next_conduction_band_eV": 0.45, "hole_mass_mₑ": 2.7, "hole_masses_by_direction_mₑ": {"in the ab plane": 1.9, "along c": 17}, "hole_density_of_states_mass_mₑ": 3.4, "effective_density_of_valence_states_at_300_K_per_cm3": 1.6e+20, "valence_top_at": "Γ", "distance_to_the_next_valence_band_eV": 0.26}, "structure": {"cell": {"a": 5.514, "c": 18.418}, "sites": [["K", "6c", 0, 0, 0.2062], ["Th", "3a", 0, 0, 0], ["B", "6c", 0, 0, 0.4116], ["O", "18h", 0.1444, 0.8556, 0.5889]], "relaxed_in": "r²SCAN", "starting_structure": "a calculated one from the Alexandria database"}, "ground_state": {"method": "r²SCAN", "program": "dft", "energy_above_hull_meV_per_atom": 34, "magnetic_order": "none"}, "run_times": {"this_property": ["r²SCAN single point with band energies, 3 runs (11 atoms, 4×4×4 k-mesh): from 8 s (bands at 49 k-points) to 12 s (bands at 110 k-points) on 4 vCPUs (Intel Xeon), summing to 31 s.", "r²SCAN single point with band energies, 2 runs (11 atoms, 4×4×4 k-mesh, bands at 320 k-points): 5 to 6 s each on 16 vCPUs (Intel Xeon).", "BoltzTraP2, band interpolation and Boltzmann transport (11 atoms, 3 bands, 188 irreducible k-points): 4 s on 4 vCPUs (Intel Xeon).", "Together these used 5.3 vCPU-minutes."]}}